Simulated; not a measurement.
{"formula": "BaFe2Se3", "space_group": "Pnma", "property": "relaxed structure and ground state", "method": {"name": "vdW-DF3-opt2", "program": "VASP 6.6.1", "in_general": "The crystal is relaxed with density functional theory in VASP, a plane-wave PAW code, using vdW-DF3-opt2, a nonlocal van der Waals functional, with spin. DFT starts from a learned potential's guess (PET-MAD or PET-OMat) where that lies near the starting structure, and from the starting structure too where the guess goes far. A few collinear magnetic orders are tried wherever a moment survives, and the relaxation keeps the starting symmetry unless such an order lowers it. All this is at 0 K, for perfectly ordered crystals, without zero-point energy, spin–orbit coupling or a Hubbard U. VASP gives the energies, forces and stresses, and our own optimiser moves the atoms and the cell, with the stress corrected for the finite cutoff.", "caveats": ["This functional's exchange is a GGA's, which makes a magnetic insulator's gap far too narrow, or closes it. In our test rev-vdW-DF2 gave NiCl₂ 1.0 eV, where HSE06 gave 4.2.", "The ground state's runs didn't search the filling of the open d or f shell, so a state of lower energy, perhaps with a gap, may have been missed."]}, "notes": ["This functional's exchange is a GGA's, which makes a magnetic insulator's gap far too narrow, or closes it. In our test rev-vdW-DF2 gave NiCl₂ 1.0 eV, where HSE06 gave 4.2."], "values": {"volume_Å3_per_atom": 23.13, "density_g_per_cm3": 5.82, "formation_energy_eV_per_atom": -0.87, "band_gap_eV": 0.0, "magnetic_order": "antiferromagnetic", "net_spin_moment_μB_per_formula_unit": 0.0, "largest_atomic_spin_moment_μB": 2.23}, "structure": {"cell": {"a": 11.531, "b": 5.353, "c": 8.992}, "sites": [["Ba", "4c", 0.1836, 0.25, 0.0216], ["Fe", "8d", 0.0059, 0.0012, 0.3493], ["Se", "4c", 0.1183, 0.25, 0.5087], ["Se", "4c", 0.356, 0.25, 0.7292], ["Se", "4c", 0.3927, 0.25, 0.3118]], "relaxed_in": "vdW-DF3-opt2", "starting_structure": "a measured one from the Crystallography Open Database", "before_relaxation": {"space_group": "Pnma", "cell": {"a": 12, "b": 5.471, "c": 9.216}, "sites": [["Ba", "4c", 0.1841, 0.25, 0.0106], ["Fe", "8d", 0.0053, 0.0007, 0.3546], ["Se", "4c", 0.1273, 0.25, 0.5071], ["Se", "4c", 0.3569, 0.25, 0.7305], ["Se", "4c", 0.3981, 0.25, 0.3174]]}}, "measured": ["Measured at 300 K: a = 12.000 Å, b = 5.471 Å and c = 9.216 Å (Caron et al., Physical Review B, 2011; COD 1504313). The relaxed volume is 8.3% smaller. In the measured cell, the relaxed fractional coordinates put every atom within 0.11 Å of its measured place."], "notes_on_the_results": {"notes": ["Relaxed BaFe₂Se₃: space group Pnma, 24 atoms in the primitive cell, 23.13 Å³ per atom, 5.82 g/cm³", "Neighbours: Ba has 9 Se at 3.29 to 3.67 Å [2 more Se at 4.40 to 4.44 Å]. Fe has 4 Se (1 at 2.34, 2 at 2.35 and 1 at 2.36 Å) and 3 Fe (1 at 2.66, 1 at 2.69 and 1 at 2.71 Å) [FeSe₄ tetrahedron, angles 103 to 115°]. Se1 has 4 Fe (2 at 2.34 and 2 at 2.35 Å) and 2 Ba at 3.52 Å. Se2 has 2 Fe at 2.35 Å (70° apart) and 3 Ba (2 at 3.29 and 1 at 3.30 Å). Se3 has 2 Fe at 2.36 Å (69° apart) and 4 Ba (2 at 3.39, 1 at 3.55 and 1 at 3.67 Å). The shortest Ba–Fe distance is 3.83 Å.", "Formation energy: −0.870 eV per atom, from bcc Ba (space group Im-3m), ferromagnetic bcc Fe (space group Im-3m) and trigonal Se (space group P3_121).", "Magnetism: antiferromagnetic, with no net moment. Spins are opposed in all of the Fe–Fe pairs at 2.66 Å and in all at 2.69 Å. The moments within atomic spheres, whose radii are about 0.4 of each atom's shortest bond and so grow with it, are Fe ±2.22 μB.", "This is the lowest state found from 35 collinear starts. On one structure close to the final one, rougher runs with fewer k-points give the states these energies in meV per Fe, by the share of Fe–Fe pairs that are opposed: this order (all at 2.66 Å, all at 2.69 Å, none at 2.71 Å, none at 5.99 Å, none at 6.01 Å and half at 6.04 Å), −219; all at 2.66 Å, all at 2.69 Å, none at 2.71 Å, none at 5.99 Å, none at 6.01 Å and none at 6.04 Å, −214; all at 2.66 Å, all at 2.69 Å, all at 2.71 Å, all at 5.99 Å, all at 6.01 Å and none at 6.04 Å, −118; all at 2.66 Å, all at 2.69 Å, all at 2.71 Å, all at 5.99 Å, all at 6.01 Å and half at 6.04 Å, −114; parallel, 0. With each relaxed and with the full k-points, this state lies 177 meV per Fe below parallel spins. The list leaves out further states, from +12.5 up.", "Band gap (vdW-DF3-opt2): none, or under 0.05 eV, as the valence and conduction bands touch or nearly do. They are at most 0.04 eV apart, and the search goes no further. The density of states at the Fermi level, averaged over about 0.1 eV, is 0.39 per eV per atom."]}, "run_times": {"this_calculation": ["VASP, vdW-DF3-opt2 single point, 41 runs: from 3.0 min (24 atoms, 8 k-points, spin-polarised, light settings) to 56 min (48 atoms, 48 k-points, spin-polarised) on 32 vCPUs, summing to 8.5 h.", "The learned potential PET-OMat, finite-difference Hessian to precondition DFT's relaxation, 6 runs: from 9 s to 20 s (both of those: 24 atoms) on 4 vCPUs, summing to 84 s.", "VASP, vdW-DF3-opt2 relaxation, 6 runs: from 15 min (24 atoms, 54 k-points, 4 steps) to 3.3 h (48 atoms, 20 k-points, spin-polarised, 8 steps) on 32 vCPUs, summing to 7.7 h.", "VASP, vdW-DF3-opt2 single point with band energies (48 atoms, 48 k-points, bands at 66 k-points, spin-polarised): 3.5 h on 32 vCPUs (AMD EPYC).", "Together these used 631 vCPU-hours."]}}